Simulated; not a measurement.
{"formula": "Na3Ba2NpS6", "space_group": "C2/m", "property": "effective masses", "method": {"name": "r²SCAN+rVV10 without spin–orbit coupling or phonons, as the bare bands' conductivity masses, averaged over each edge's carriers at 300 K", "program": "The DFT code and BoltzTraP2 26.3.1"}, "notes": ["A carrier's mass is the harmonic mean over directions.", "The distance to the next band is the least at one k-point, among the states within 0.1 eV of the edge.", "The moments are held in their order, which a real crystal may have lost at 300 K. Another order, even of nearly the same energy, can halve or double a heavy mass.", "Values are capped at 50 mₑ. A heavier mass is only rough, and the interpolation's noise can make it far too light.", "In reality an actinide's 5f bands are much changed by spin–orbit coupling and by correlation, which are left out, so the figures for any edge that is made of them are only a rough guide.", "The remaining notes are on the crystal's structure and ground state.", "A partly filled 5f shell has several states in r²SCAN, and a calculation can end in one that is up to 0.1 eV per atom above the lowest, with another gap and another ranking of the magnetic orders.", "The ground state's moments on neptunium are the spins alone, without the orbital moments that spin–orbit coupling brings. The real moments on neptunium, and their order, may be quite different, or they may vanish.", "r²SCAN puts the filled 5f levels of neptunium too high and the empty ones too low, so the real gap may be much wider than r²SCAN's.", "r²SCAN+rVV10 can choose the wrong magnetic order, or give one to a crystal that really has none."], "caution": "Some of these results are doubtful; see the notes after them.", "values": {"electron_mass_mₑ": 6.4, "electron_masses_by_direction_mₑ": {"along b": 3.5, "along a": 5.5, "normal to the ab plane": "over 50"}, "electron_density_of_states_mass_mₑ": 5.5, "effective_density_of_conduction_states_at_300_K_per_cm3": 3.2e+20, "distance_to_the_next_conduction_band_of_its_spin_eV": 0.05, "hole_mass_mₑ": 10, "hole_masses_by_direction_mₑ": {"along b": 6.3, "at 4° from a": 9.0, "at 4° from the normal to the ab plane": 48}, "hole_density_of_states_mass_mₑ": 8.9, "effective_density_of_valence_states_at_300_K_per_cm3": 6.6e+20, "distance_to_the_next_valence_band_of_its_spin_eV": 0.16}, "structure": {"cell": {"a": 7.516, "b": 13.048, "c": 6.905, "beta": 111.26}, "sites": [["Na", "2a", 0, 0, 0], ["Na", "4g", 0, 0.3434, 0], ["Ba", "4h", 0, 0.1693, 0.5], ["Np", "2d", 0, 0.5, 0.5], ["S", "4i", 0.2873, 0, 0.7254], ["S", "8j", 0.2259, 0.3568, 0.7453]], "relaxed_in": "r²SCAN+rVV10", "starting_structure": "a calculated one from the Alexandria database"}, "ground_state": {"method": "r²SCAN+rVV10", "program": "dft", "energy_above_hull_meV_per_atom": 61, "magnetic_order": "antiferromagnetic"}, "notes_on_the_results": {"notes": ["Electrons: 3.49 mₑ along b, 5.49 along a and 320 normal to the ab plane, with a harmonic mean of 6.35. Their density-of-states mass, with all bands and valleys, is 5.47 mₑ. At the edge's own wavevector, the next band of its spin lies 0.18 eV higher. Among the states within 0.1 eV of the edge, that vertical distance falls to about 0.05 eV.", "The gap of these bands, 0.87 eV, is well under HSE06's, 1.85, so their edges may be other states than the real ones, or have other shapes.", "The magnetic cell is twice as large as the crystal's primitive cell. That folds the bands, so the next band can be the same one, brought from another wavevector."], "on_the_method": {"known_error": "We have no test on magnets or on bands as narrow as its electrons' and holes', whose masses depend strongly on the functional, and whose real carriers often hop as small polarons."}}, "run_times": {"this_property": ["r²SCAN+rVV10 single point with band energies, 5 runs (24 atoms, 60 k-points, spin-polarised): from 81 s (bands at 33 k-points) to 4.5 min (bands at 320 k-points) on 16 vCPUs, summing to 14 min.", "BoltzTraP2, band interpolation and Boltzmann transport (24 atoms, 14 bands, 216 irreducible k-points): 4 s on 4 vCPUs (Intel Xeon).", "Together these used 3.8 vCPU-hours."]}}